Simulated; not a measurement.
{"formula": "MgSiAsP", "space_group": "Cc", "property": "point defect", "of": {"defect": "Si on Mg's site"}, "method": {"name": "r²SCAN supercell at one k-point, searched from several starting structures in PBEsol, corrected for its size, and set against HSE06's band edges", "program": "VASP 6.6.1, with our DFT code for the band edges and the permittivity, and pydefect 0.10.1 for the correction", "known_error": "This sort of defect wasn't checked systematically, but donors' levels deeper than 0.1 eV were 0.4 eV from measured ones on average, and anion vacancies' 0.6 eV; formation energies were 0.5 eV off for Schottky and Frenkel pairs, nearly all in halides, and a like calculation of neutral oxygen vacancies was 0.8 eV off."}, "notes": ["Charges from +2 to −2 were calculated, in a supercell of 48 atoms whose images lie 10.5 Å apart. There, at one mean-value k-point, away from Γ, VASP relaxed 17 defect structures with PBEsol, and then, with r²SCAN, the best at each charge that the defect held. A relaxation stops, often at its first step in the second functional, once it is predicted to gain under 4 meV more in the first or 8 meV in the second, and that gain is counted. One that runs out of steps may have up to 50 meV left. The size correction (after Kumagai and Oba) uses a static permittivity of 10.4 to 10.7 by axis.", "Only the nearest neighbours are listed, so longer bonds may be left out.", "The remaining notes are on the crystal's structure and ground state.", "The gap in r²SCAN is typically 20 to 30% too narrow, by our tests."], "structure": {"cell": {"a": 8.232, "b": 8.232, "c": 6.594, "beta": 127.78}, "sites": [["Mg", "4a", 0, 0.1317, 0], ["Si", "4a", 0.0118, 0.3802, 0.4996], ["As", "4a", 0.1519, 0.1429, 0.7494], ["P", "4a", 0.1127, 0.3969, 0.2502]], "relaxed_in": "r²SCAN", "starting_structure": "a calculated one from the Open Quantum Materials Database"}, "values": {"host_band_gap_eV": 1.86, "stable_charges": [2, 1, 0], "transition_levels": [{"charges": "+2/+1", "above_valence_band_eV": 1.22, "below_conduction_band_eV": 0.64}, {"charges": "+1/0", "above_valence_band_eV": 1.53, "below_conduction_band_eV": 0.33}], "formation_energy_with_fermi_level_at_valence_band_top_eV": {"+2": -0.57, "+1": 0.65, "0": 2.18, "-1": 4.31, "-2": 6.77}, "formation_energy_with_fermi_level_in_mid_gap_eV": 1.3, "growth_for_these_energies": {"favours_the_defect": "most", "chemical_potentials_from_elements_at_0_K_eV": {"Si": 0.0, "Mg": -1.19}, "in_equilibrium_with": ["solid MgSiP₂ from the Materials Project", "solid SiAs (structure by analogy)"]}, "opposite_growth": {"chemical_potentials_from_elements_at_0_K_eV": {"Si": -0.28, "Mg": -1.28}, "in_equilibrium_with": ["solid MgSiP₂ from the Materials Project", "solid Mg₃As₂ from the Materials Project", "solid MgAs₄ from the Materials Project"], "adds_to_formation_energy_eV": 0.19}, "unpaired_electrons": {"+2": 0, "+1": 1, "0": 0}, "capture_of_a_carrier": {"charge_before": 1, "captures": "hole", "zero_phonon_line_eV": 1.22, "relaxation_energy_eV": 0.37, "mean_phonon_energy_meV": 31, "huang_rhys_factor": 11.9, "classical_barrier_to_nonradiative_capture_eV": 0.49, "emission_peak_if_radiative_eV": 0.85, "emission_width_at_300_K_eV": 0.35}}, "ground_state": {"method": "r²SCAN", "program": "our DFT code", "energy_above_hull_meV_per_atom": 2, "magnetic_order": "none"}, "notes_on_the_results": {"notes": ["Aligned by the mean electrostatic potential, HSE06's valence-band top lies 0.26 eV below r²SCAN's, and its conduction-band bottom 0.07 eV above r²SCAN's, whose gap is 1.53 eV with the supercell's settings. Unless it is said below, a deep level stays put while those edges move, so its depth changes by that edge's shift.", "No negative state was found to be stable in the gap (though the crossing (0/−1) lies only 0.26 eV inside the conduction band).", "At a charge of +2, it has 2 P at 2.36 Å and 2 As at 2.46 Å, where Mg had 2 P at 2.55 Å and 2 As at 2.62 Å. At a charge of +1, with one unpaired electron and 48% of the atoms' spin on one Si and one As, it has 2 P at 2.35 to 2.39 Å and 2 As at 2.48 to 2.52 Å, where Mg had 2 P at 2.55 Å and 2 As at 2.62 Å. At a charge of 0, it has 2 P at 2.41 to 2.46 Å and 2 As at 2.53 to 2.57 Å, where Mg had 2 P at 2.55 Å and 2 As at 2.62 Å, and lies 0.4 Å off the site.", "These energies put the crystal 2 meV per atom above its competing phases of other formulas, which is within the functional's error, so it is taken as level with them, which narrows the chemical potentials' range or fixes them.", "At a charge of +1 the defect can capture a hole from the valence-band top, which frees 1.22 eV. The atoms then move, by 3.0 amu^½ Å in mass-weighted distance, and give 0.37 eV to phonons, so the emission peaks at 0.85 eV. Of that relaxation, 0.06 eV is the correction for the cell's size, mostly for the ions' polarisation beyond it. The motion and its forces are only those within the cell. By the forces that set off that motion, the phonons' mean energy is 31 meV, and so the Huang–Rhys factor is 12. That makes the band 0.25 eV wide at half its height in the cold, and 0.35 eV at 300 K. The two states' parabolas cross 0.49 eV up, which is the classical barrier to capture without light. Any error in HSE06's gap passes into these energies. Stiff modes rule the phonons' mean energy, so the Huang–Rhys factor is a lower bound. In our tests in GaN, this method's emission peaks were 0.15 to 0.9 eV too low.", "With the Fermi level less than 0.28 eV above the valence-band top its energy is below zero, so it would form until it had pushed the Fermi level back."]}, "run_times": {"this_property": ["Our DFT code, r²SCAN single point (8 atoms, 60 k-points): 7 s on 4 vCPUs (AMD EPYC).", "Our DFT code, HSE06 single point with band energies (8 atoms, 60 k-points, bands at 4 k-points): 65 s on 16 vCPUs (AMD EPYC).", "Our DFT code, r²SCAN single point with band energies (8 atoms, 5×5×5 k-mesh, bands at 4 k-points): 13 s on 4 vCPUs (AMD EPYC).", "Our DFT code, r²SCAN DFPT Γ-point phonons, permittivity and Born charges with their ground state (8 atoms, 80 k-points, further k-points of its own for the field's response): 46 s on 16 vCPUs (AMD EPYC).", "pydefect, finite-size charge corrections, 18 runs: 1 to 3 s each on 4 vCPUs (AMD EPYC), summing to 43 s.", "Its runs, timed or not, include those on the perfect crystal, and any on an element, but not those behind its hull of competing phases."]}}